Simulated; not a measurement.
{"formula": "RbBr", "space_group": "Pm-3m", "property": "Seebeck coefficient against doping and temperature", "of": {"carriers": "holes"}, "method": {"name": "Boltzmann equation at a constant relaxation time, on HSE06's bands with spin–orbit coupling, as our own script fitted them to its levels and r²SCAN's", "program": "The DFT code and BoltzTraP2 26.3.1", "known_error": "In our only tests with gaps over 1 eV in r²SCAN, on three oxides and TiCoSb, whose gaps reach 2.2 eV, it fell short of all 14 measured coefficients, typically by a third."}, "notes": ["BoltzTraP2 interpolated the bands from 155 k-points that symmetry leaves distinct, and misses further points near the edges by about 1 meV.", "Each mass is that of one parabolic band with as many holes and the same conductivity or Seebeck coefficient.", "While one sign of carrier conducts, the coefficient depends on how the relaxation time changes with energy, and not on its length. The second set of values has scattering in proportion to the density of states, which in doped crystals missed measurements by more, nearly always falling short, and sometimes had the wrong sign.", "Doping only moves the Fermi level in the static crystal's bands, which is crude at 10²¹ per cm³. Phonon drag and polarons are left out, and whether the crystal can be so doped or so heated isn't calculated.", "The remaining notes are on the crystal's structure and ground state.", "The gap of a halide in r²SCAN+rVV10 is typically 25 to 35% too narrow, by our tests."], "caution": "Some of these results are doubtful; see the notes after them.", "structure": {"cell": {"a": 4.076}, "sites": [["Rb", "1a", 0, 0, 0], ["Br", "1b", 0.5, 0.5, 0.5]], "relaxed_in": "r²SCAN+rVV10", "starting_structure": "a calculated one from the Materials Project"}, "values": {"net_doping_per_cm3": [1e+18, 1e+19, 1e+20, 1e+21], "seebeck_coefficient_microvolt_per_K": {"300 K": [738, 540, 345, 172], "600 K": [839, 641, 443, 250], "900 K": [877, 678, 480, 283]}, "seebeck_coefficient_with_scattering_by_density_of_states_microvolt_per_K": {"300 K": [642, 445, 252, 95], "600 K": [779, 581, 385, 205], "900 K": [854, 656, 458, 269]}, "conductivity_over_relaxation_time_1e18_per_ohm_m_s": {"300 K": [0.018, 0.18, 1.8, 16], "600 K": [0.014, 0.14, 1.4, 13], "900 K": [0.012, 0.12, 1.2, 12]}, "fermi_level_below_the_valence_band_top_eV": {"300 K": [-0.15, -0.09, -0.03, 0.04], "600 K": [-0.37, -0.26, -0.14, -0.01], "900 K": [-0.62, -0.44, -0.26, -0.07]}, "conductivity_mass_in_electron_masses": {"300 K": [1.5, 1.5, 1.6, 1.7], "600 K": [2.0, 2.0, 2.0, 2.1], "900 K": [2.4, 2.4, 2.4, 2.4]}, "seebeck_mass_in_electron_masses": {"300 K": [6.6, 6.6, 6.7, 7.5], "600 K": [7.3, 7.3, 7.3, 7.3], "900 K": [6.5, 6.5, 6.5, 6.4]}, "highest_power_factor_over_relaxation_time_1e10_W_per_m_K2_s": {"300 K": 49, "600 K": 83, "900 K": 93}, "doping_at_that_power_factor_per_cm3": {"300 K": 1e+21, "600 K": 1e+21, "900 K": 1e+21}, "seebeck_coefficient_at_that_power_factor_microvolt_per_K": {"300 K": 172, "600 K": 250, "900 K": 283}, "gap_of_these_bands_eV": 5.37}, "ground_state": {"method": "r²SCAN+rVV10", "program": "dft", "energy_above_hull_meV_per_atom": 0, "magnetic_order": "none"}, "notes_on_the_results": {"notes": ["The bands are r²SCAN's, corrected by a fit to HSE06's own levels at 58 k-points. Near the edges the fit misses a point that is left out of it by about 1 meV, on average.", "The bands have a gap of 5.37 eV, against a gap of 4.94 eV in r²SCAN with spin–orbit coupling.", "Within 0.3 eV of their top, the valence bands have maxima at M (3 valleys) and at Γ (one valley, shared by 2 bands, 0.02 eV lower). Valleys with a barrier of under 15 meV between them count as one.", "The highest power factor is sought among the dopings of 10¹⁷ to 10²¹ per cm³ that give the coefficient the carriers' own sign, and leave the Fermi level within 0.5 eV of the gap. At 300, 600 and 900 K it is still rising at one of those limits."]}, "run_times": {"this_property": ["r²SCAN single point, 2 runs (2 atoms): 3 s (128 k-points) and 4 s (9×9×9 k-mesh) on 4 vCPUs (AMD EPYC).", "r²SCAN single point with band energies, 2 runs (2 atoms, 128 k-points): 4 s (bands at 12 k-points) and 5 s (bands at 49 k-points) on 4 vCPUs (AMD EPYC).", "r²SCAN+SOC single point with band energies, 5 runs (2 atoms, 128 k-points): from 4 s (bands at 10 k-points) to 9 s (bands at 25 k-points) on 4 vCPUs (Intel Xeon), summing to 31 s.", "Gaussian-process model of a hybrid's correction to the bands, 3 runs: 1 s each on 4 vCPUs (AMD EPYC), summing to 3 s.", "HSE06+SOC single point with band energies, 2 runs (2 atoms, 5×5×5 k-mesh, light settings): 12 s (bands at 28 k-points) and 16 s (bands at 20 k-points) on 16 vCPUs (Intel Xeon).", "BoltzTraP2, band interpolation and Boltzmann transport (2 atoms, 4 bands, 155 irreducible k-points): 5 s on 4 vCPUs (AMD EPYC).", "BoltzTraP2, band interpolation and search for valleys (2 atoms, 4 bands, 155 irreducible k-points): 3 s on 4 vCPUs (AMD EPYC).", "Together these used 11 vCPU-minutes."]}}